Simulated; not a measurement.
{"series": "Wet etching by water, with 4 further water molecules: In(OH)₂(H₂O) bound to an element of group V", "what_changes": "the group that leaves", "about": "These values are gathered from the members' own records, and the series may have further members that aren't given here. A pair of members is compared in the methods that have both. The methods disagree on it if two put it in opposite orders, each by more than any stated margin, and it's otherwise too close to tell if one is within that margin. Signs are counted likewise. A percentage is null where the mean size is within the margin. Agreement between methods doesn't show that they're right.", "quantities": [{"quantity": "the free-energy barrier at 25 °C, in kJ/mol, as the largest rise from the separate reactants, their complex or an intermediate", "methods_and_checks": ["Each cluster is a free molecule, whose name gives the bond that breaks after a dash, or as atoms 1 and 2 of its SMILES, and one step's rate isn't a film's etch rate. The functionals' values are def2-TZVPD single points by PySCF 2.15.1, in SMD water unless another continuum is named, on B3LYP-D4's structures, which a learned potential proposed, and with B3LYP-D4's vibrations. Any CCSD(T) is Psi4 1.11's DLPNO, with MP2's correction to the basis limit and ωB97M-V's solvation. The separate reactants are the cluster alone, and the etchant with its waters, each at 1 mol/L but for water, which is pure. Every method's barrier is along the path whose top is the lowest found by ωB97M-V, though it may start from a minimum beside that path, and every method's highest free energy is on that same path, which needn't be the lowest by the other methods. These calculations missed their check against measurements. ωB97M-V's barriers are 13 kJ/mol (17%) off on average for molecules in water, and order 49 of 53 clearly different pairs rightly, but its differences are about as far off as the measured ones are large. Against films' etch rates it's 27 kJ/mol (30%) off for Si, Ge and their compounds, and 44 (54%) too low for metals' oxides. It orders only 24 of 35 clear pairs of films rightly, and wrongly makes nitride faster than silica in dilute HF, and Ge slower than Si in H₂O₂.", "A metal starts with at most four neighbours here, fewer than it has in many solids, and so may react far more easily than its film. Its levels include its uptake of water, which is taken to be fast, so they aren't like for like with a nonmetal's. It can take up only the case's own few waters, which it shares with any second metal, so it may still have too few."], "members": [{"member": "In(OH)₂(H₂O)–PH₂", "note": "Hydrolysis.", "ωB97M-V": 99.7, "PBE0-D3(BJ)": 80.6, "r²SCAN-D4": 84.0, "LC-ωPBE-D3(BJ)": 80.5, "ωB97M-V in C-PCM": 109.1}, {"member": "In(OH)₂(H₂O)–AsH₂", "note": "Hydrolysis.", "ωB97M-V": 101.3, "PBE0-D3(BJ)": 92.8, "r²SCAN-D4": 90.6, "LC-ωPBE-D3(BJ)": 83.4, "ωB97M-V in C-PCM": 119.4}], "agreement": {"margin": 4.0, "all methods": {"on_each_member's_sign": {"agree": 2, "disagree": 0}, "on_each_pair's_order": {"agree": 0, "disagree": 0, "too_close_to_tell": 1}}, "PBE0-D3(BJ) against ωB97M-V": {"on_each_member's_sign": {"agree": 2, "disagree": 0}, "on_each_pair's_order": {"agree": 0, "disagree": 0, "too_close_to_tell": 1}, "mean_difference": -13.8, "mean_absolute_difference_as_percent_of_the_mean_size": 13.7, "mean_absolute_difference_in_changes_between_members_as_percent_of_their_mean_size": null}, "r²SCAN-D4 against ωB97M-V": {"on_each_member's_sign": {"agree": 2, "disagree": 0}, "on_each_pair's_order": {"agree": 0, "disagree": 0, "too_close_to_tell": 1}, "mean_difference": -13.2, "mean_absolute_difference_as_percent_of_the_mean_size": 13.1, "mean_absolute_difference_in_changes_between_members_as_percent_of_their_mean_size": null}, "LC-ωPBE-D3(BJ) against ωB97M-V": {"on_each_member's_sign": {"agree": 2, "disagree": 0}, "on_each_pair's_order": {"agree": 0, "disagree": 0, "too_close_to_tell": 1}, "mean_difference": -18.5, "mean_absolute_difference_as_percent_of_the_mean_size": 18.5, "mean_absolute_difference_in_changes_between_members_as_percent_of_their_mean_size": null}, "ωB97M-V in C-PCM against ωB97M-V": {"on_each_member's_sign": {"agree": 2, "disagree": 0}, "on_each_pair's_order": {"agree": 0, "disagree": 0, "too_close_to_tell": 1}, "mean_difference": 13.8, "mean_absolute_difference_as_percent_of_the_mean_size": 13.7, "mean_absolute_difference_in_changes_between_members_as_percent_of_their_mean_size": null}}}, {"quantity": "the path's highest free energy above the separate reactants at 25 °C, in kJ/mol", "methods_and_checks": ["Each cluster is a free molecule, whose name gives the bond that breaks after a dash, or as atoms 1 and 2 of its SMILES, and one step's rate isn't a film's etch rate. The functionals' values are def2-TZVPD single points by PySCF 2.15.1, in SMD water unless another continuum is named, on B3LYP-D4's structures, which a learned potential proposed, and with B3LYP-D4's vibrations. Any CCSD(T) is Psi4 1.11's DLPNO, with MP2's correction to the basis limit and ωB97M-V's solvation. The separate reactants are the cluster alone, and the etchant with its waters, each at 1 mol/L but for water, which is pure. Every method's barrier is along the path whose top is the lowest found by ωB97M-V, though it may start from a minimum beside that path, and every method's highest free energy is on that same path, which needn't be the lowest by the other methods. These calculations missed their check against measurements. ωB97M-V's barriers are 13 kJ/mol (17%) off on average for molecules in water, and order 49 of 53 clearly different pairs rightly, but its differences are about as far off as the measured ones are large. Against films' etch rates it's 27 kJ/mol (30%) off for Si, Ge and their compounds, and 44 (54%) too low for metals' oxides. It orders only 24 of 35 clear pairs of films rightly, and wrongly makes nitride faster than silica in dilute HF, and Ge slower than Si in H₂O₂.", "A metal starts with at most four neighbours here, fewer than it has in many solids, and so may react far more easily than its film. Its levels include its uptake of water, which is taken to be fast, so they aren't like for like with a nonmetal's. It can take up only the case's own few waters, which it shares with any second metal, so it may still have too few."], "members": [{"member": "In(OH)₂(H₂O)–PH₂", "ωB97M-V": 90.0, "PBE0-D3(BJ)": 69.4, "r²SCAN-D4": 62.4, "LC-ωPBE-D3(BJ)": 73.6, "ωB97M-V in C-PCM": 85.4}, {"member": "In(OH)₂(H₂O)–AsH₂", "ωB97M-V": 93.6, "PBE0-D3(BJ)": 74.5, "r²SCAN-D4": 70.1, "LC-ωPBE-D3(BJ)": 73.6, "ωB97M-V in C-PCM": 100.2}], "agreement": {"margin": 4.0, "all methods": {"on_each_member's_sign": {"agree": 2, "disagree": 0}, "on_each_pair's_order": {"agree": 0, "disagree": 0, "too_close_to_tell": 1}}, "PBE0-D3(BJ) against ωB97M-V": {"on_each_member's_sign": {"agree": 2, "disagree": 0}, "on_each_pair's_order": {"agree": 0, "disagree": 0, "too_close_to_tell": 1}, "mean_difference": -19.8, "mean_absolute_difference_as_percent_of_the_mean_size": 21.6, "mean_absolute_difference_in_changes_between_members_as_percent_of_their_mean_size": null}, "r²SCAN-D4 against ωB97M-V": {"on_each_member's_sign": {"agree": 2, "disagree": 0}, "on_each_pair's_order": {"agree": 0, "disagree": 0, "too_close_to_tell": 1}, "mean_difference": -25.6, "mean_absolute_difference_as_percent_of_the_mean_size": 27.8, "mean_absolute_difference_in_changes_between_members_as_percent_of_their_mean_size": null}, "LC-ωPBE-D3(BJ) against ωB97M-V": {"on_each_member's_sign": {"agree": 2, "disagree": 0}, "on_each_pair's_order": {"agree": 0, "disagree": 0, "too_close_to_tell": 1}, "mean_difference": -18.2, "mean_absolute_difference_as_percent_of_the_mean_size": 19.8, "mean_absolute_difference_in_changes_between_members_as_percent_of_their_mean_size": null}, "ωB97M-V in C-PCM against ωB97M-V": {"on_each_member's_sign": {"agree": 2, "disagree": 0}, "on_each_pair's_order": {"agree": 0, "disagree": 0, "too_close_to_tell": 1}, "mean_difference": 1.0, "mean_absolute_difference_as_percent_of_the_mean_size": 6.1, "mean_absolute_difference_in_changes_between_members_as_percent_of_their_mean_size": null}}}, {"quantity": "the free energy of the whole reaction with the neutral reagent, between separate molecules with no explicit water at 25 °C, in kJ/mol", "methods_and_checks": ["Each cluster is a free molecule, whose name gives the bond that breaks after a dash, or as atoms 1 and 2 of its SMILES, and one step's rate isn't a film's etch rate. The functionals' values are def2-TZVPD single points by PySCF 2.15.1, in SMD water unless another continuum is named, on B3LYP-D4's structures, which a learned potential proposed, and with B3LYP-D4's vibrations. Any CCSD(T) is Psi4 1.11's DLPNO, with MP2's correction to the basis limit and ωB97M-V's solvation. The separate reactants are the cluster alone, and the etchant with its waters, each at 1 mol/L but for water, which is pure.", "Against eight measured equilibria, ωB97M-V's net reactions are 28 kJ/mol (109%) too favourable for the four in which HF replaces a borate's OH, and 6 (47%) off on average for the rest."], "members": [{"member": "In(OH)₂(H₂O)–PH₂", "ωB97M-V": 22.1, "PBE0-D3(BJ)": 33.1, "r²SCAN-D4": 24.9, "LC-ωPBE-D3(BJ)": 20.2, "CCSD(T)": 21.9, "ωB97M-V in C-PCM": 24.3}, {"member": "In(OH)₂(H₂O)–AsH₂", "ωB97M-V": 39.3, "PBE0-D3(BJ)": 50.1, "r²SCAN-D4": 41.3, "LC-ωPBE-D3(BJ)": 35.0, "CCSD(T)": 39.5, "ωB97M-V in C-PCM": 41.1}], "agreement": {"margin": 4.0, "all methods": {"on_each_member's_sign": {"agree": 2, "disagree": 0}, "on_each_pair's_order": {"agree": 1, "disagree": 0}}, "PBE0-D3(BJ) against ωB97M-V": {"on_each_member's_sign": {"agree": 2, "disagree": 0}, "on_each_pair's_order": {"agree": 1, "disagree": 0}, "mean_difference": 10.9, "mean_absolute_difference_as_percent_of_the_mean_size": 35.5, "mean_absolute_difference_in_changes_between_members_as_percent_of_their_mean_size": 1.2}, "r²SCAN-D4 against ωB97M-V": {"on_each_member's_sign": {"agree": 2, "disagree": 0}, "on_each_pair's_order": {"agree": 1, "disagree": 0}, "mean_difference": 2.4, "mean_absolute_difference_as_percent_of_the_mean_size": 7.8, "mean_absolute_difference_in_changes_between_members_as_percent_of_their_mean_size": 4.7}, "LC-ωPBE-D3(BJ) against ωB97M-V": {"on_each_member's_sign": {"agree": 2, "disagree": 0}, "on_each_pair's_order": {"agree": 1, "disagree": 0}, "mean_difference": -3.1, "mean_absolute_difference_as_percent_of_the_mean_size": 10.1, "mean_absolute_difference_in_changes_between_members_as_percent_of_their_mean_size": 14.0}, "CCSD(T) against ωB97M-V": {"on_each_member's_sign": {"agree": 2, "disagree": 0}, "on_each_pair's_order": {"agree": 1, "disagree": 0}, "mean_difference": 0.0, "mean_absolute_difference_as_percent_of_the_mean_size": 0.7, "mean_absolute_difference_in_changes_between_members_as_percent_of_their_mean_size": 2.3}, "ωB97M-V in C-PCM against ωB97M-V": {"on_each_member's_sign": {"agree": 2, "disagree": 0}, "on_each_pair's_order": {"agree": 1, "disagree": 0}, "mean_difference": 2.0, "mean_absolute_difference_as_percent_of_the_mean_size": 6.5, "mean_absolute_difference_in_changes_between_members_as_percent_of_their_mean_size": 2.3}}}]}